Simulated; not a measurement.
{"formula": "BaPtPuS3", "space_group": "Cmcm", "property": "Bader charges", "method": {"name": "r²SCAN, with Bader's analysis of the density", "program": "our DFT code", "known_error": "In our tests on over 100 crystals, our DFT code's and VASP's mean charges of an element differed by 0.01 e in the median, and by about 0.3 e at most, in perchlorates, where our DFT code's match a calculation with all the electrons."}, "notes": ["Sites are numbered by element in the order of the structure's list, and are given only where an element's atoms differ by 0.05 e or more.", "A Bader charge is not an oxidation state: in a salt it's usually smaller, and in an alloy it also counts how the atoms share the space.", "Our own script averages the atoms' charges, and gives any maximum of the density on a bond between two like atoms of a non-metal or metalloid to those atoms.", "The values leave out spin–orbit coupling.", "The remaining notes are on the crystal's structure and ground state.", "A partly filled 5f shell has several states in r²SCAN, and a calculation can end in one that is up to 0.1 eV per atom above the lowest, with another gap and another ranking of the magnetic orders.", "r²SCAN puts the filled 5f levels of plutonium too high and the empty ones too low, so the real gap may be much wider than r²SCAN's.", "r²SCAN can choose the wrong magnetic order, or give one to a crystal that really has none."], "caution": "The crystal's structure or ground state is in some doubt; see the notes after the results.", "values": {"mean_charges_e": {"Ba": 1.47, "Pt": -0.26, "Pu": 1.84, "S": -1.01}, "charges_of_unlike_sites_e": {"S1": -0.94, "S2": -1.05}, "mean_basin_volumes_Å3": {"Ba": 25.6, "Pt": 21.2, "Pu": 18.6, "S": 25.0}}, "structure": {"cell": {"a": 4.029, "b": 13.842, "c": 10.066}, "sites": [["Ba", "4c", 0, 0.2537, 0.25], ["Pt", "4c", 0, 0.5291, 0.25], ["Pu", "4a", 0, 0, 0], ["S", "4c", 0, 0.9259, 0.25], ["S", "8f", 0, 0.3656, 0.558]], "relaxed_in": "r²SCAN", "starting_structure": "a calculated one from the Alexandria database"}, "ground_state": {"method": "r²SCAN", "program": "our DFT code", "energy_above_hull_meV_per_atom": 72, "magnetic_order": "antiferromagnetic"}, "notes_on_the_results": {"notes": ["The remaining notes are on the crystal's structure and ground state.", "The ground state's moments on plutonium are the spins alone, without the orbital moments that spin–orbit coupling brings. The real moments on plutonium, and their order, may be quite different, or they may vanish.", "Against the structure on which the magnetic orders were first compared, the lowest one's relaxation strains the crystal by up to 1.8% and shifts atoms by up to 0.06 Å."]}, "run_times": {"this_property": ["Our DFT code, r²SCAN single point with Bader charges (12 atoms, 144 k-points, spin-polarised): 60 s on 16 vCPUs (Intel Xeon)."]}}